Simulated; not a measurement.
{"material": "amorphous SiO₂/largely crystalline HfO₂ with an oxide layer of 75% Th and 25% Ba", "family": "dipole layers between amorphous silica and largely crystalline hafnia", "design": {"dopant": "Th", "codopant": "Ba", "share": 25}, "added_cations_1e14_per_cm2": {"Ba": 1.81, "Th": 5.44}, "method": "Learned potentials made this structure. NEP89 quenched the two films, and PET-MAD relaxed them, and then, with every mass set to 25 u, melted the middle of the stack at 5000 K, held it at 3200 K for 4.5 ps, cooled it to 1400 K in 9 ps and then to 100 K, and relaxed it. r²SCAN at 500 eV (PAW, Γ point, dipole correction) then relaxed it for up to 12 steps, towards 0.12 eV/Å. Atoms tagged 0 stayed where the potentials put them, and those tagged 2 moved as one body. The undoped stacks' and crystalline oxides' values were calculated beforehand in the DFT code, with the same PAW files. A threshold shift is the vacuum step of a blank, which is the same stack with a layer of HfO₂, less this stack's.", "check_against_measurements": "This method missed its check: for six elements, differences between mean shifts were 0.32 V off, where 0.25 was allowed and predicting no change gives 0.44. That supports a large change's direction, and not its size. The other quantities are unchecked. No measured shift was compared for Ba. No measured shift was compared for Th.", "limits": "There is no silicon channel, gate metal or fixed charge, and the layer was put at the interface by hand. The potentials have no explicit long-range electrostatics. PET-MAD's energies favour large dipoles more than r²SCAN's do, so it probably exaggerates differences between layers. The slab's free faces can set its gap. The melt's height is fixed by an assumed volume for each oxide, which the added thickness mostly repeats.", "note": "This is one small glass. Its step scatters from glass to glass by 0.6 to 1.2 V, depending on the layer, so only the mean of many is a prediction. A state's shares are as the DFT code divides it among the atoms, and another division would give other shares.", "zero_of_the_shifts": "The blank only adds HfO₂ to HfO₂, which should shift nothing, yet its vacuum step lies 0.26 ± 0.05 V from that of the stack with no layer, for an unknown cause. So the zero of these shifts is unsure by about that much, and those from the blank were mostly more negative than the measured ones.", "threshold_shift_of_all_cells_V": {"mean": -0.793, "standard_error": 0.072, "cells": 128, "mean_from_the_stack_with_no_layer": -0.529}, "r2SCAN": {"vacuum_step_hafnia_less_silica_eV": -0.98, "slab_gap_eV": 4.179, "highest_filled_state_shares": {"Si": 0.0, "O": 0.95, "Hf": 0.05, "Th": 0.0, "Ba": 0.0}, "lowest_empty_state_shares": {"Si": 0.01, "O": 0.39, "Hf": 0.29, "Th": 0.3, "Ba": 0.0}, "threshold_shift_V": -0.287, "largest_force_left_eV_per_angstrom": 1.703, "dopants": {"Ba": {"effective_coordination_number": 5.89, "oxygen_bond_angstrom": 2.794, "share_of_its_oxygens_on_Si": 0.5, "share_of_its_oxygens_on_Hf": 0.67}, "Th": {"effective_coordination_number": 5.45, "oxygen_bond_angstrom": 2.32, "share_of_its_oxygens_on_Si": 0.62, "share_of_its_oxygens_on_Hf": 0.38}}, "Si_O_Si_bridges": 37, "oxygens_on_one_Si": 22, "O_O_bonds": 0}, "structure_from_the_learned_potentials": {"cell_angstrom": [10.5, 10.5, 30.0], "elements": "Si O Si O O O O O O Si O O Si O O O Si O O O Si O O O Si O O O O O Si O Si Si Si Si Si Si O O O O O Si Si O O O Si O O Si O Si Si O O Si O Si O O O O Si O O O O O Si O O O O Hf O O O O Hf O O Hf O Hf Hf O O O O O Hf O Hf O Hf O Hf Hf Hf O Hf O Hf O Hf O Hf O O Hf O O Hf O Hf O O O O O O Hf Hf Hf Hf O O O O Hf O O O O O O O O O Hf O O Th Th O Th Ba O O O Ba Th O O Th O O O Th O O O O O", "tags": "1101011001111011100000001111101011110001110010010010100110011011100100011222211212221212111121121112121222112221121122111211122112222222111122121111111111111111111111", "positions_angstrom": [[9.236, 5.096, 12.092], [8.109, 8.488, 10.68], [9.562, 9.841, 6.61], [6.317, 2.908, 13.725], [8.583, 8.67, 6.002], [9.086, 4.321, 13.546], [9.947, 2.32, 11.838], [3.155, 3.699, 8.165], [9.185, 4.072, 5.905], [3.212, 1.739, 12.074], [3.794, 7.23, 11.898], [0.69, 7.97, 17.333], [6.816, 8.194, 9.797], [2.905, 9.26, 7.898], [3.178, 5.639, 9.99], [9.108, 6.658, 12.558], [2.654, 6.852, 10.872], [1.441, 1.63, 7.601], [7.373, 2.01, 6.084], [2.531, 6.176, 7.615], [7.741, 3.559, 6.536], [5.068, 5.57, 7.895], [2.299, 7.861, 5.674], [6.284, 1.317, 8.356], [2.056, 7.101, 17.307], [1.25, 2.964, 9.885], [5.626, 9.323, 9.761], [1.596, 0.874, 15.368], [8.094, 0.465, 12.283], [8.574, 0.166, 7.627], [7.86, 0.274, 13.863], [7.752, 3.458, 8.192], [5.408, 6.759, 11.925], [7.374, 3.523, 9.814], [5.094, 3.806, 13.131], [8.972, 1.229, 11.121], [7.122, 0.737, 7.1], [2.515, 6.272, 5.997], [0.587, 4.054, 7.62], [6.12, 7.74, 12.957], [7.972, 2.04, 10.221], [3.266, 0.905, 10.717], [2.121, 0.061, 5.696], [1.067, 1.28, 6.032], [4.196, 8.828, 16.06], [4.037, 5.784, 5.52], [10.129, 0.573, 5.697], [1.282, 7.539, 10.857], [3.575, 5.255, 8.449], [0.416, 9.106, 7.122], [8.34, 4.568, 10.835], [7.108, 8.424, 6.701], [5.852, 3.752, 10.063], [5.492, 5.781, 6.334], [1.964, 9.177, 6.571], [6.027, 6.89, 10.445], [1.07, 9.699, 13.273], [1.657, 3.068, 8.337], [7.347, 8.009, 8.26], [0.707, 3.188, 11.379], [5.424, 5.265, 12.564], [6.373, 9.893, 6.541], [3.333, 0.82, 13.454], [0.344, 4.743, 11.698], [2.154, 10.355, 14.236], [0.985, 2.749, 5.323], [1.237, 5.369, 5.449], [9.948, 0.082, 10.57], [6.233, 7.219, 6.068], [6.572, 4.59, 6.008], [0.334, 4.105, 6.02], [8.992, 3.346, 16.584], [0.519, 4.211, 20.943], [2.322, 8.097, 22.857], [0.558, 3.164, 24.672], [4.07, 6.983, 23.144], [5.816, 5.577, 22.658], [0.57, 1.498, 21.067], [4.04, 1.549, 20.847], [7.575, 0.357, 24.609], [4.253, 7.745, 19.305], [4.066, 3.168, 24.67], [0.565, 0.355, 24.615], [4.064, 1.732, 23.145], [3.77, 9.609, 19.871], [0.57, 6.981, 23.15], [9.088, 5.062, 20.663], [7.562, 3.166, 24.668], [9.25, 3.61, 19.201], [6.363, 3.102, 16.391], [4.702, 5.909, 18.547], [2.138, 6.843, 18.981], [9.313, 4.316, 24.245], [1.997, 4.101, 18.912], [5.931, 4.938, 20.462], [2.309, 0.32, 22.66], [0.512, 2.764, 19.467], [4.125, 3.905, 14.489], [7.611, 3.082, 18.103], [2.312, 4.315, 24.245], [2.2, 5.386, 20.581], [5.814, 2.848, 22.85], [9.481, 0.135, 20.467], [4.063, 5.607, 24.611], [0.56, 1.73, 23.143], [4.077, 8.416, 24.672], [7.66, 7.234, 18.693], [0.627, 6.79, 21.054], [5.815, 4.317, 24.239], [7.57, 8.416, 24.67], [5.821, 8.1, 22.849], [2.381, 0.292, 20.58], [6.905, 5.344, 15.243], [9.313, 5.576, 22.664], [0.227, 7.845, 19.395], [5.736, 3.039, 19.246], [9.323, 9.568, 24.241], [9.324, 8.098, 22.857], [3.848, 3.054, 17.069], [7.966, 7.85, 16.844], [7.483, 3.958, 21.068], [0.575, 8.413, 24.677], [7.171, 1.103, 18.171], [7.936, 3.491, 14.91], [3.684, 2.938, 19.101], [7.566, 1.732, 23.139], [5.823, 9.565, 24.24], [7.467, 6.552, 20.831], [0.809, 9.504, 20.387], [5.818, 0.324, 22.658], [7.561, 5.609, 24.617], [7.57, 6.983, 23.144], [4.067, 0.357, 24.614], [2.312, 2.844, 22.86], [9.319, 0.323, 22.654], [2.307, 5.572, 22.662], [6.094, 8.503, 19.199], [7.074, 5.211, 18.535], [3.924, 4.268, 20.662], [8.933, 8.919, 19.449], [0.564, 5.605, 24.622], [2.322, 9.566, 24.246], [7.726, 1.05, 20.929], [9.312, 2.85, 22.852], [4.977, 1.549, 15.441], [7.39, 7.465, 14.695], [2.425, 5.881, 16.363], [5.955, 0.419, 19.859], [1.356, 3.476, 15.144], [4.373, 2.83, 12.091], [3.95, 6.834, 21.01], [9.473, 6.332, 19.051], [9.751, 10.364, 16.561], [4.368, 0.28, 8.877], [1.878, 2.665, 12.391], [4.788, 10.197, 16.68], [4.911, 5.13, 16.446], [8.528, 1.473, 14.722], [3.12, 9.185, 14.905], [5.183, 7.58, 15.722], [9.937, 8.779, 11.837], [9.934, 1.104, 18.822], [6.351, 0.078, 14.405], [2.199, 1.516, 18.988], [8.684, 9.355, 14.143], [3.326, 8.185, 17.341]]}, "structure_after_r2SCAN": {"cell_angstrom": [10.5, 10.5, 30.0], "elements": "Si O Si O O O O O O Si O O Si O O O Si O O O Si O O O Si O O O O O Si O Si Si Si Si Si Si O O O O O Si Si O O O Si O O Si O Si Si O O Si O Si O O O O Si O O O O O Si O O O O Hf O O O O Hf O O Hf O Hf Hf O O O O O Hf O Hf O Hf O Hf Hf Hf O Hf O Hf O Hf O Hf O O Hf O O Hf O Hf O O O O O O Hf Hf Hf Hf O O O O Hf O O O O O O O O O Hf O O Th Th O Th Ba O O O Ba Th O O Th O O O Th O O O O O", "tags": "1101011001111011100000001111101011110001110010010010100110011011100100011222211212221212111121121112121222112221121122111211122112222222111122121111111111111111111111", "positions_angstrom": [[9.745, 5.048, 11.918], [8.331, 8.396, 10.579], [9.562, 9.841, 6.61], [7.117, 2.523, 13.02], [8.583, 8.67, 6.002], [9.379, 4.398, 13.364], [10.371, 2.202, 11.955], [3.155, 3.699, 8.165], [9.185, 4.072, 5.905], [3.496, 1.414, 11.923], [4.118, 7.056, 11.944], [1.25, 7.348, 16.957], [6.956, 8.103, 9.834], [2.905, 9.26, 7.898], [3.381, 5.526, 10.023], [9.634, 6.61, 12.27], [2.95, 6.747, 10.943], [1.441, 1.63, 7.601], [7.373, 2.01, 6.084], [2.531, 6.176, 7.615], [7.741, 3.559, 6.536], [5.068, 5.57, 7.895], [2.299, 7.861, 5.674], [6.284, 1.317, 8.356], [2.638, 6.538, 16.876], [1.395, 2.863, 9.883], [5.717, 9.182, 9.902], [2.011, 0.424, 15.275], [8.633, 0.23, 11.979], [8.574, 0.166, 7.627], [8.27, -0.088, 13.531], [7.752, 3.458, 8.192], [5.7, 6.446, 11.839], [7.904, 3.421, 9.84], [5.872, 3.267, 12.241], [9.543, 1.15, 10.977], [7.122, 0.737, 7.1], [2.515, 6.272, 5.997], [0.587, 4.054, 7.62], [6.583, 7.302, 12.816], [8.659, 1.987, 9.972], [3.101, 0.513, 10.647], [2.121, 0.061, 5.696], [1.067, 1.28, 6.032], [4.833, 8.424, 15.847], [4.037, 5.784, 5.52], [10.129, 0.573, 5.697], [1.63, 7.479, 10.76], [3.575, 5.255, 8.449], [0.416, 9.106, 7.122], [8.959, 4.52, 10.582], [7.108, 8.424, 6.701], [6.546, 3.527, 10.665], [5.492, 5.781, 6.334], [1.964, 9.177, 6.571], [6.242, 6.69, 10.334], [1.486, 9.248, 13.234], [1.657, 3.068, 8.337], [7.347, 8.009, 8.26], [1.131, 3.071, 11.447], [5.534, 4.935, 12.381], [6.373, 9.893, 6.541], [3.641, 0.497, 13.274], [0.853, 4.641, 11.724], [2.592, 9.961, 14.125], [0.985, 2.749, 5.323], [1.237, 5.369, 5.449], [10.559, 0.08, 10.381], [6.233, 7.219, 6.068], [6.572, 4.59, 6.008], [0.334, 4.105, 6.02], [9.556, 2.945, 16.139], [1.128, 3.39, 20.508], [2.948, 7.22, 22.416], [1.185, 2.287, 24.231], [4.697, 6.106, 22.703], [6.442, 4.7, 22.217], [1.196, 0.676, 20.644], [4.675, 0.733, 20.4], [8.201, -0.52, 24.168], [4.901, 6.918, 18.849], [4.693, 2.291, 24.229], [1.191, -0.522, 24.174], [4.69, 0.856, 22.704], [4.39, 8.782, 19.45], [1.197, 6.104, 22.709], [9.683, 4.222, 20.196], [8.188, 2.29, 24.227], [9.853, 2.756, 18.75], [6.898, 2.53, 15.917], [5.343, 5.234, 17.865], [2.746, 6.086, 18.5], [9.939, 3.439, 23.804], [2.534, 3.34, 18.422], [6.581, 4.089, 20.115], [2.935, -0.557, 22.219], [1.123, 1.933, 19.055], [4.918, 3.078, 13.899], [8.177, 2.418, 17.6], [2.938, 3.438, 23.804], [2.788, 4.587, 20.114], [6.44, 1.971, 22.409], [10.088, -0.68, 20.05], [4.689, 4.73, 24.17], [1.186, 0.853, 22.702], [4.703, 7.539, 24.231], [8.276, 6.465, 18.31], [1.27, 5.967, 20.615], [6.442, 3.44, 23.798], [8.196, 7.539, 24.229], [6.447, 7.223, 22.408], [3.027, -0.51, 20.128], [7.318, 4.854, 14.926], [9.94, 4.699, 22.224], [0.837, 7.074, 18.995], [6.319, 2.18, 18.722], [9.95, 8.692, 23.8], [9.95, 7.221, 22.416], [4.322, 2.51, 16.55], [8.668, 7.155, 16.504], [8.104, 3.083, 20.69], [1.201, 7.536, 24.236], [7.971, 0.42, 17.679], [8.38, 3.066, 14.493], [4.278, 2.206, 18.574], [8.192, 0.855, 22.698], [6.449, 8.688, 23.799], [8.091, 5.728, 20.481], [1.433, 8.695, 19.998], [6.444, -0.553, 22.217], [8.188, 4.732, 24.176], [8.196, 6.106, 22.704], [4.693, -0.52, 24.173], [2.938, 1.967, 22.419], [9.945, -0.554, 22.213], [2.933, 4.695, 22.221], [6.727, 7.729, 18.789], [7.747, 4.416, 18.347], [4.522, 3.475, 20.133], [9.525, 8.094, 19.092], [1.191, 4.728, 24.181], [2.948, 8.689, 23.805], [8.307, 0.172, 20.457], [9.939, 1.974, 22.411], [5.36, 1.078, 14.95], [8.024, 6.89, 14.365], [2.924, 5.386, 15.818], [6.56, -0.345, 19.228], [1.626, 2.987, 15.276], [4.896, 2.137, 11.532], [4.594, 5.976, 20.537], [10.098, 5.542, 18.64], [10.223, 9.649, 16.186], [4.444, 0.1, 8.945], [2.401, 2.579, 12.329], [5.42, 9.757, 16.573], [5.25, 4.601, 15.703], [8.972, 1.032, 14.449], [3.776, 8.964, 14.716], [5.833, 7.238, 15.421], [10.256, 8.754, 11.644], [10.618, 0.26, 18.412], [6.734, -0.288, 13.908], [2.849, 0.753, 18.544], [9.039, 8.967, 13.756], [3.885, 7.623, 16.971]]}, "run_times": ["melt and quench of 2 cells with the learned potential PET-MAD, 64 runs (166 atoms): 2,287 to 4,981 s each on 4 vCPUs (AMD EPYC, Intel Xeon).", "r²SCAN relaxation, 128 runs (166 atoms): 161 to 1,592 s each on 16 vCPUs (AMD EPYC, Intel Xeon).", "HSE06 single point, 4 runs (166 atoms): 442 to 631 s each on 16 vCPUs (AMD EPYC)."]}